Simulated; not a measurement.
{"series": "Core levels after adsorption of Si(nPr)(OMe)3 on Ru(0001)", "what_changes": "how the surface is ended", "about": "These values are gathered from the members' own records, and the series may have further members that aren't given here. A pair of members is compared in the methods that have both. The methods disagree on it if two put it in opposite orders, each by more than any stated margin, and it's otherwise too close to tell if one is within that margin. Signs are counted likewise. A percentage is null where the mean size is within the margin. Agreement between methods doesn't show that they're right.", "quantities": [{"quantity": "Si 2p3/2 binding energy from the Fermi level, in eV", "methods_and_checks": ["Plane-wave PAW DFT in VASP 6.6.1, as the difference of total energies with and without a core hole, corrected on a surface for the hole's periodic images. Each functional takes the same structure, which r²SCAN+rVV10 in our DFT code relaxed, mostly from a learned potential's proposal. Each element's binding energies are tied to one measured line, so the functionals' agreement on their size shows little, and it's their changes between members that test them. The runs have a frozen core, and on our test molecules r²SCAN's 2p shifts of Al, Si, P and S were on average 6 to 7% larger than all-electron PySCF's, by up to 0.6 eV, and some metals' were off by as large a share or more. A small shift whose initial- and final-state parts nearly cancel can be off by a larger one. A member with unlike atoms of an element gives the sort that its note names. Unless the quantity names an element, that atom can be of another element from one member to the next, as the one that binds comes first. Outside metals each face has its own zero, its vacuum level, so a change of binding energy between faces includes that of their potentials, and spectra wouldn't show it as it stands. Members can differ in their site and coverage, and their own records have the known errors."], "members": [{"member": "bare Ru(0001)", "note": "2p3/2 of Si in Si(nPr)(OMe)3, bonded to 3 O and C; its sort is unchecked against measurements", "r²SCAN": 102.55, "RPBE": 102.42, "PBEsol": 102.28}, {"member": "Ru(0001), with a quarter layer of O in hcp hollows (2×2)", "note": "2p3/2 of Si in Si(nPr)(OMe)3, bonded to 3 O and C; its sort is unchecked against measurements", "r²SCAN": 102.25, "RPBE": 102.18, "PBEsol": 102.04}], "agreement": {"margin": 0.1, "all methods": {"on_each_member's_sign": {"agree": 2, "disagree": 0}, "on_each_pair's_order": {"agree": 1, "disagree": 0}}, "RPBE against r²SCAN": {"on_each_member's_sign": {"agree": 2, "disagree": 0}, "on_each_pair's_order": {"agree": 1, "disagree": 0}, "mean_difference": -0.1, "mean_absolute_difference_as_percent_of_the_mean_size": 0.1, "mean_absolute_difference_in_changes_between_members_as_percent_of_their_mean_size": 20.0}, "PBEsol against r²SCAN": {"on_each_member's_sign": {"agree": 2, "disagree": 0}, "on_each_pair's_order": {"agree": 1, "disagree": 0}, "mean_difference": -0.24, "mean_absolute_difference_as_percent_of_the_mean_size": 0.2, "mean_absolute_difference_in_changes_between_members_as_percent_of_their_mean_size": 20.0}}}, {"quantity": "shift from free Si(nPr)(OMe)3's Si bonded to 3 O and C, in eV", "methods_and_checks": ["Plane-wave PAW DFT in VASP 6.6.1, as the difference of total energies with and without a core hole, corrected on a surface for the hole's periodic images. Each functional takes the same structure, which r²SCAN+rVV10 in our DFT code relaxed, mostly from a learned potential's proposal. Each element's binding energies are tied to one measured line, so the functionals' agreement on their size shows little, and it's their changes between members that test them. The runs have a frozen core, and on our test molecules r²SCAN's 2p shifts of Al, Si, P and S were on average 6 to 7% larger than all-electron PySCF's, by up to 0.6 eV, and some metals' were off by as large a share or more. A small shift whose initial- and final-state parts nearly cancel can be off by a larger one. A member with unlike atoms of an element gives the sort that its note names. Unless the quantity names an element, that atom can be of another element from one member to the next, as the one that binds comes first. Outside metals each face has its own zero, its vacuum level, so a change of binding energy between faces includes that of their potentials, and spectra wouldn't show it as it stands. Members can differ in their site and coverage, and their own records have the known errors."], "members": [{"member": "bare Ru(0001)", "note": "2p3/2 of Si in Si(nPr)(OMe)3, bonded to 3 O and C; counted from free Si(nPr)(OMe)3's Si bonded to 3 O and C; its sort is unchecked against measurements", "r²SCAN": 0.47, "RPBE": 0.31, "PBEsol": 0.42}, {"member": "Ru(0001), with a quarter layer of O in hcp hollows (2×2)", "note": "2p3/2 of Si in Si(nPr)(OMe)3, bonded to 3 O and C; counted from free Si(nPr)(OMe)3's Si bonded to 3 O and C; its sort is unchecked against measurements", "r²SCAN": 0.33, "RPBE": 0.22, "PBEsol": 0.31}], "agreement": {"margin": 0.1, "all methods": {"on_each_member's_sign": {"agree": 2, "disagree": 0}, "on_each_pair's_order": {"agree": 0, "disagree": 0, "too_close_to_tell": 1}}, "RPBE against r²SCAN": {"on_each_member's_sign": {"agree": 2, "disagree": 0}, "on_each_pair's_order": {"agree": 0, "disagree": 0, "too_close_to_tell": 1}, "mean_difference": -0.135, "mean_absolute_difference_as_percent_of_the_mean_size": 33.8, "mean_absolute_difference_in_changes_between_members_as_percent_of_their_mean_size": 35.7}, "PBEsol against r²SCAN": {"on_each_member's_sign": {"agree": 2, "disagree": 0}, "on_each_pair's_order": {"agree": 1, "disagree": 0}, "mean_difference": -0.035, "mean_absolute_difference_as_percent_of_the_mean_size": 8.8, "mean_absolute_difference_in_changes_between_members_as_percent_of_their_mean_size": 21.4}}}, {"quantity": "O 1s binding energy from the Fermi level, in eV", "methods_and_checks": ["Plane-wave PAW DFT in VASP 6.6.1, as the difference of total energies with and without a core hole, corrected on a surface for the hole's periodic images. Each functional takes the same structure, which r²SCAN+rVV10 in our DFT code relaxed, mostly from a learned potential's proposal. Each element's binding energies are tied to one measured line, so the functionals' agreement on their size shows little, and it's their changes between members that test them. The runs have a frozen core, and on our test molecules r²SCAN's 2p shifts of Al, Si, P and S were on average 6 to 7% larger than all-electron PySCF's, by up to 0.6 eV, and some metals' were off by as large a share or more. A small shift whose initial- and final-state parts nearly cancel can be off by a larger one. A member with unlike atoms of an element gives the sort that its note names. Unless the quantity names an element, that atom can be of another element from one member to the next, as the one that binds comes first. Outside metals each face has its own zero, its vacuum level, so a change of binding energy between faces includes that of their potentials, and spectra wouldn't show it as it stands. Members can differ in their site and coverage, and their own records have the known errors."], "members": [{"member": "bare Ru(0001)", "note": "1s of O in Si(nPr)(OMe)3, bonded to C and Si, and to Ru of the surface; its sort is unchecked against measurements", "r²SCAN": 532.95, "RPBE": 532.85, "PBEsol": 532.91}, {"member": "Ru(0001), with a quarter layer of O in hcp hollows (2×2)", "note": "1s of O in Si(nPr)(OMe)3, bonded to C and Si, and to Ru of the surface; its sort is unchecked against measurements", "r²SCAN": 532.55, "RPBE": 532.49, "PBEsol": 532.56}], "agreement": {"margin": 0.1, "all methods": {"on_each_member's_sign": {"agree": 2, "disagree": 0}, "on_each_pair's_order": {"agree": 1, "disagree": 0}}, "RPBE against r²SCAN": {"on_each_member's_sign": {"agree": 2, "disagree": 0}, "on_each_pair's_order": {"agree": 1, "disagree": 0}, "mean_difference": -0.08, "mean_absolute_difference_as_percent_of_the_mean_size": 0.0, "mean_absolute_difference_in_changes_between_members_as_percent_of_their_mean_size": 10.0}, "PBEsol against r²SCAN": {"on_each_member's_sign": {"agree": 2, "disagree": 0}, "on_each_pair's_order": {"agree": 1, "disagree": 0}, "mean_difference": -0.015, "mean_absolute_difference_as_percent_of_the_mean_size": 0.0, "mean_absolute_difference_in_changes_between_members_as_percent_of_their_mean_size": 12.5}}}, {"quantity": "shift from free Si(nPr)(OMe)3's O bonded to C and Si, in eV", "methods_and_checks": ["Plane-wave PAW DFT in VASP 6.6.1, as the difference of total energies with and without a core hole, corrected on a surface for the hole's periodic images. Each functional takes the same structure, which r²SCAN+rVV10 in our DFT code relaxed, mostly from a learned potential's proposal. Each element's binding energies are tied to one measured line, so the functionals' agreement on their size shows little, and it's their changes between members that test them. The runs have a frozen core, and on our test molecules r²SCAN's 2p shifts of Al, Si, P and S were on average 6 to 7% larger than all-electron PySCF's, by up to 0.6 eV, and some metals' were off by as large a share or more. A small shift whose initial- and final-state parts nearly cancel can be off by a larger one. A member with unlike atoms of an element gives the sort that its note names. Unless the quantity names an element, that atom can be of another element from one member to the next, as the one that binds comes first. Outside metals each face has its own zero, its vacuum level, so a change of binding energy between faces includes that of their potentials, and spectra wouldn't show it as it stands. Members can differ in their site and coverage, and their own records have the known errors."], "members": [{"member": "bare Ru(0001)", "note": "1s of O in Si(nPr)(OMe)3, bonded to C and Si, and to Ru of the surface; counted from free Si(nPr)(OMe)3's O bonded to C and Si; its sort is unchecked against measurements", "r²SCAN": 0.2, "RPBE": 0.03, "PBEsol": 0.19}, {"member": "Ru(0001), with a quarter layer of O in hcp hollows (2×2)", "note": "1s of O in Si(nPr)(OMe)3, bonded to C and Si, and to Ru of the surface; counted from free Si(nPr)(OMe)3's O bonded to C and Si; its sort is unchecked against measurements", "r²SCAN": -0.05, "RPBE": -0.18, "PBEsol": -0.05}], "agreement": {"margin": 0.1, "all methods": {"on_each_member's_sign": {"agree": 0, "disagree": 0, "too_close_to_tell": 2}, "on_each_pair's_order": {"agree": 1, "disagree": 0}}, "RPBE against r²SCAN": {"on_each_member's_sign": {"agree": 0, "disagree": 0, "too_close_to_tell": 2}, "on_each_pair's_order": {"agree": 1, "disagree": 0}, "mean_difference": -0.15, "mean_absolute_difference_as_percent_of_the_mean_size": 120.0, "mean_absolute_difference_in_changes_between_members_as_percent_of_their_mean_size": 16.0}, "PBEsol against r²SCAN": {"on_each_member's_sign": {"agree": 1, "disagree": 0, "too_close_to_tell": 1}, "on_each_pair's_order": {"agree": 1, "disagree": 0}, "mean_difference": -0.005, "mean_absolute_difference_as_percent_of_the_mean_size": 4.0, "mean_absolute_difference_in_changes_between_members_as_percent_of_their_mean_size": 4.0}}}, {"quantity": "C 1s binding energy from the Fermi level, in eV", "methods_and_checks": ["Plane-wave PAW DFT in VASP 6.6.1, as the difference of total energies with and without a core hole, corrected on a surface for the hole's periodic images. Each functional takes the same structure, which r²SCAN+rVV10 in our DFT code relaxed, mostly from a learned potential's proposal. Each element's binding energies are tied to one measured line, so the functionals' agreement on their size shows little, and it's their changes between members that test them. The runs have a frozen core, and on our test molecules r²SCAN's 2p shifts of Al, Si, P and S were on average 6 to 7% larger than all-electron PySCF's, by up to 0.6 eV, and some metals' were off by as large a share or more. A small shift whose initial- and final-state parts nearly cancel can be off by a larger one. A member with unlike atoms of an element gives the sort that its note names. Unless the quantity names an element, that atom can be of another element from one member to the next, as the one that binds comes first. Outside metals each face has its own zero, its vacuum level, so a change of binding energy between faces includes that of their potentials, and spectra wouldn't show it as it stands. Members can differ in their site and coverage, and their own records have the known errors."], "members": [{"member": "bare Ru(0001)", "note": "1s of C in Si(nPr)(OMe)3, bonded to 3 H and O; its sort is unchecked against measurements", "r²SCAN": 286.45, "RPBE": 286.34, "PBEsol": 286.22}, {"member": "Ru(0001), with a quarter layer of O in hcp hollows (2×2)", "note": "1s of C in Si(nPr)(OMe)3, bonded to 3 H and O; its sort is unchecked against measurements", "r²SCAN": 286.27, "RPBE": 286.22, "PBEsol": 286.1}], "agreement": {"margin": 0.1, "all methods": {"on_each_member's_sign": {"agree": 2, "disagree": 0}, "on_each_pair's_order": {"agree": 1, "disagree": 0}}, "RPBE against r²SCAN": {"on_each_member's_sign": {"agree": 2, "disagree": 0}, "on_each_pair's_order": {"agree": 1, "disagree": 0}, "mean_difference": -0.08, "mean_absolute_difference_as_percent_of_the_mean_size": 0.0, "mean_absolute_difference_in_changes_between_members_as_percent_of_their_mean_size": 33.3}, "PBEsol against r²SCAN": {"on_each_member's_sign": {"agree": 2, "disagree": 0}, "on_each_pair's_order": {"agree": 1, "disagree": 0}, "mean_difference": -0.2, "mean_absolute_difference_as_percent_of_the_mean_size": 0.1, "mean_absolute_difference_in_changes_between_members_as_percent_of_their_mean_size": 33.3}}}, {"quantity": "shift from free Si(nPr)(OMe)3's C bonded to 3 H and O, in eV", "methods_and_checks": ["Plane-wave PAW DFT in VASP 6.6.1, as the difference of total energies with and without a core hole, corrected on a surface for the hole's periodic images. Each functional takes the same structure, which r²SCAN+rVV10 in our DFT code relaxed, mostly from a learned potential's proposal. Each element's binding energies are tied to one measured line, so the functionals' agreement on their size shows little, and it's their changes between members that test them. The runs have a frozen core, and on our test molecules r²SCAN's 2p shifts of Al, Si, P and S were on average 6 to 7% larger than all-electron PySCF's, by up to 0.6 eV, and some metals' were off by as large a share or more. A small shift whose initial- and final-state parts nearly cancel can be off by a larger one. A member with unlike atoms of an element gives the sort that its note names. Unless the quantity names an element, that atom can be of another element from one member to the next, as the one that binds comes first. Outside metals each face has its own zero, its vacuum level, so a change of binding energy between faces includes that of their potentials, and spectra wouldn't show it as it stands. Members can differ in their site and coverage, and their own records have the known errors."], "members": [{"member": "bare Ru(0001)", "note": "1s of C in Si(nPr)(OMe)3, bonded to 3 H and O; counted from free Si(nPr)(OMe)3's C bonded to 3 H and O (the mean of 3 such atoms, at 292.16 eV in r²SCAN, which lie from 292.09 to 292.29); its sort is unchecked against measurements", "r²SCAN": -0.66, "RPBE": -0.84, "PBEsol": -0.71}, {"member": "Ru(0001), with a quarter layer of O in hcp hollows (2×2)", "note": "1s of C in Si(nPr)(OMe)3, bonded to 3 H and O; counted from free Si(nPr)(OMe)3's C bonded to 3 H and O (the mean of 3 such atoms, at 292.16 eV in r²SCAN, which lie from 292.09 to 292.29); its sort is unchecked against measurements", "r²SCAN": -0.68, "RPBE": -0.81, "PBEsol": -0.7}], "agreement": {"margin": 0.1, "all methods": {"on_each_member's_sign": {"agree": 2, "disagree": 0}, "on_each_pair's_order": {"agree": 0, "disagree": 0, "too_close_to_tell": 1}}, "RPBE against r²SCAN": {"on_each_member's_sign": {"agree": 2, "disagree": 0}, "on_each_pair's_order": {"agree": 0, "disagree": 0, "too_close_to_tell": 1}, "mean_difference": -0.155, "mean_absolute_difference_as_percent_of_the_mean_size": 23.1, "mean_absolute_difference_in_changes_between_members_as_percent_of_their_mean_size": null}, "PBEsol against r²SCAN": {"on_each_member's_sign": {"agree": 2, "disagree": 0}, "on_each_pair's_order": {"agree": 0, "disagree": 0, "too_close_to_tell": 1}, "mean_difference": -0.035, "mean_absolute_difference_as_percent_of_the_mean_size": 5.2, "mean_absolute_difference_in_changes_between_members_as_percent_of_their_mean_size": null}}}, {"quantity": "shift from free Si(nPr)(OMe)3's C bonded to 2 H, C and Si, in eV", "methods_and_checks": ["Plane-wave PAW DFT in VASP 6.6.1, as the difference of total energies with and without a core hole, corrected on a surface for the hole's periodic images. Each functional takes the same structure, which r²SCAN+rVV10 in our DFT code relaxed, mostly from a learned potential's proposal. Each element's binding energies are tied to one measured line, so the functionals' agreement on their size shows little, and it's their changes between members that test them. The runs have a frozen core, and on our test molecules r²SCAN's 2p shifts of Al, Si, P and S were on average 6 to 7% larger than all-electron PySCF's, by up to 0.6 eV, and some metals' were off by as large a share or more. A small shift whose initial- and final-state parts nearly cancel can be off by a larger one. A member with unlike atoms of an element gives the sort that its note names. Unless the quantity names an element, that atom can be of another element from one member to the next, as the one that binds comes first. Outside metals each face has its own zero, its vacuum level, so a change of binding energy between faces includes that of their potentials, and spectra wouldn't show it as it stands. Members can differ in their site and coverage, and their own records have the known errors."], "members": [{"member": "bare Ru(0001)", "note": "1s of C in Si(nPr)(OMe)3, bonded to 2 H, C and Si; counted from free Si(nPr)(OMe)3's C bonded to 2 H, C and Si; its sort is unchecked against measurements", "r²SCAN": -0.42, "RPBE": -0.55, "PBEsol": -0.45}, {"member": "Ru(0001), with a quarter layer of O in hcp hollows (2×2)", "note": "1s of C in Si(nPr)(OMe)3, bonded to 2 H, C and Si; counted from free Si(nPr)(OMe)3's C bonded to 2 H, C and Si; its sort is unchecked against measurements", "r²SCAN": -0.12, "RPBE": -0.2, "PBEsol": -0.14}], "agreement": {"margin": 0.1, "all methods": {"on_each_member's_sign": {"agree": 2, "disagree": 0}, "on_each_pair's_order": {"agree": 1, "disagree": 0}}, "RPBE against r²SCAN": {"on_each_member's_sign": {"agree": 2, "disagree": 0}, "on_each_pair's_order": {"agree": 1, "disagree": 0}, "mean_difference": -0.105, "mean_absolute_difference_as_percent_of_the_mean_size": 38.9, "mean_absolute_difference_in_changes_between_members_as_percent_of_their_mean_size": 16.7}, "PBEsol against r²SCAN": {"on_each_member's_sign": {"agree": 2, "disagree": 0}, "on_each_pair's_order": {"agree": 1, "disagree": 0}, "mean_difference": -0.025, "mean_absolute_difference_as_percent_of_the_mean_size": 9.3, "mean_absolute_difference_in_changes_between_members_as_percent_of_their_mean_size": 3.3}}}, {"quantity": "shift from free Si(nPr)(OMe)3's C bonded to 2 H and 2 C, in eV", "methods_and_checks": ["Plane-wave PAW DFT in VASP 6.6.1, as the difference of total energies with and without a core hole, corrected on a surface for the hole's periodic images. Each functional takes the same structure, which r²SCAN+rVV10 in our DFT code relaxed, mostly from a learned potential's proposal. Each element's binding energies are tied to one measured line, so the functionals' agreement on their size shows little, and it's their changes between members that test them. The runs have a frozen core, and on our test molecules r²SCAN's 2p shifts of Al, Si, P and S were on average 6 to 7% larger than all-electron PySCF's, by up to 0.6 eV, and some metals' were off by as large a share or more. A small shift whose initial- and final-state parts nearly cancel can be off by a larger one. A member with unlike atoms of an element gives the sort that its note names. Unless the quantity names an element, that atom can be of another element from one member to the next, as the one that binds comes first. Outside metals each face has its own zero, its vacuum level, so a change of binding energy between faces includes that of their potentials, and spectra wouldn't show it as it stands. Members can differ in their site and coverage, and their own records have the known errors."], "members": [{"member": "bare Ru(0001)", "note": "1s of C in Si(nPr)(OMe)3, bonded to 2 H and 2 C; counted from free Si(nPr)(OMe)3's C bonded to 2 H and 2 C; its sort is unchecked against measurements", "r²SCAN": -0.62, "RPBE": -0.76, "PBEsol": -0.68}, {"member": "Ru(0001), with a quarter layer of O in hcp hollows (2×2)", "note": "1s of C in Si(nPr)(OMe)3, bonded to 2 H and 2 C; counted from free Si(nPr)(OMe)3's C bonded to 2 H and 2 C; its sort is unchecked against measurements", "r²SCAN": -0.73, "RPBE": -0.82, "PBEsol": -0.76}], "agreement": {"margin": 0.1, "all methods": {"on_each_member's_sign": {"agree": 2, "disagree": 0}, "on_each_pair's_order": {"agree": 0, "disagree": 0, "too_close_to_tell": 1}}, "RPBE against r²SCAN": {"on_each_member's_sign": {"agree": 2, "disagree": 0}, "on_each_pair's_order": {"agree": 0, "disagree": 0, "too_close_to_tell": 1}, "mean_difference": -0.115, "mean_absolute_difference_as_percent_of_the_mean_size": 17.0, "mean_absolute_difference_in_changes_between_members_as_percent_of_their_mean_size": 45.5}, "PBEsol against r²SCAN": {"on_each_member's_sign": {"agree": 2, "disagree": 0}, "on_each_pair's_order": {"agree": 0, "disagree": 0, "too_close_to_tell": 1}, "mean_difference": -0.045, "mean_absolute_difference_as_percent_of_the_mean_size": 6.7, "mean_absolute_difference_in_changes_between_members_as_percent_of_their_mean_size": 27.3}}}, {"quantity": "shift from free Si(nPr)(OMe)3's C bonded to 3 H and C, in eV", "methods_and_checks": ["Plane-wave PAW DFT in VASP 6.6.1, as the difference of total energies with and without a core hole, corrected on a surface for the hole's periodic images. Each functional takes the same structure, which r²SCAN+rVV10 in our DFT code relaxed, mostly from a learned potential's proposal. Each element's binding energies are tied to one measured line, so the functionals' agreement on their size shows little, and it's their changes between members that test them. The runs have a frozen core, and on our test molecules r²SCAN's 2p shifts of Al, Si, P and S were on average 6 to 7% larger than all-electron PySCF's, by up to 0.6 eV, and some metals' were off by as large a share or more. A small shift whose initial- and final-state parts nearly cancel can be off by a larger one. A member with unlike atoms of an element gives the sort that its note names. Unless the quantity names an element, that atom can be of another element from one member to the next, as the one that binds comes first. Outside metals each face has its own zero, its vacuum level, so a change of binding energy between faces includes that of their potentials, and spectra wouldn't show it as it stands. Members can differ in their site and coverage, and their own records have the known errors."], "members": [{"member": "bare Ru(0001)", "note": "1s of C in Si(nPr)(OMe)3, bonded to 3 H and C; counted from free Si(nPr)(OMe)3's C bonded to 3 H and C; its sort is unchecked against measurements", "r²SCAN": -0.86, "RPBE": -0.99, "PBEsol": -0.9}, {"member": "Ru(0001), with a quarter layer of O in hcp hollows (2×2)", "note": "1s of C in Si(nPr)(OMe)3, bonded to 3 H and C; counted from free Si(nPr)(OMe)3's C bonded to 3 H and C; its sort is unchecked against measurements", "r²SCAN": -0.69, "RPBE": -0.76, "PBEsol": -0.72}], "agreement": {"margin": 0.1, "all methods": {"on_each_member's_sign": {"agree": 2, "disagree": 0}, "on_each_pair's_order": {"agree": 1, "disagree": 0}}, "RPBE against r²SCAN": {"on_each_member's_sign": {"agree": 2, "disagree": 0}, "on_each_pair's_order": {"agree": 1, "disagree": 0}, "mean_difference": -0.1, "mean_absolute_difference_as_percent_of_the_mean_size": 12.9, "mean_absolute_difference_in_changes_between_members_as_percent_of_their_mean_size": 35.3}, "PBEsol against r²SCAN": {"on_each_member's_sign": {"agree": 2, "disagree": 0}, "on_each_pair's_order": {"agree": 1, "disagree": 0}, "mean_difference": -0.035, "mean_absolute_difference_as_percent_of_the_mean_size": 4.5, "mean_absolute_difference_in_changes_between_members_as_percent_of_their_mean_size": 5.9}}}, {"quantity": "shift from the substrate's own line, of a surface atom that the species has changed, in eV", "methods_and_checks": ["Plane-wave PAW DFT in VASP 6.6.1, as the difference of total energies with and without a core hole, corrected on a surface for the hole's periodic images. Each functional takes the same structure, which r²SCAN+rVV10 in our DFT code relaxed, mostly from a learned potential's proposal. Each element's binding energies are tied to one measured line, so the functionals' agreement on their size shows little, and it's their changes between members that test them. The runs have a frozen core, and on our test molecules r²SCAN's 2p shifts of Al, Si, P and S were on average 6 to 7% larger than all-electron PySCF's, by up to 0.6 eV, and some metals' were off by as large a share or more. A small shift whose initial- and final-state parts nearly cancel can be off by a larger one. A member with unlike atoms of an element gives the sort that its note names. Unless the quantity names an element, that atom can be of another element from one member to the next, as the one that binds comes first. Outside metals each face has its own zero, its vacuum level, so a change of binding energy between faces includes that of their potentials, and spectra wouldn't show it as it stands. Members can differ in their site and coverage, and their own records have the known errors."], "members": [{"member": "bare Ru(0001)", "note": "3d5/2 of surface Ru bonded to 9 Ru, and to O of the species; its sort is unchecked against measurements", "r²SCAN": -0.21, "RPBE": -0.22, "PBEsol": -0.18}, {"member": "Ru(0001), with a quarter layer of O in hcp hollows (2×2)", "note": "3d5/2 of surface Ru bonded to O and 9 Ru, and to O of the species; its sort is unchecked against measurements", "r²SCAN": 0.18, "RPBE": 0.15, "PBEsol": 0.18}], "agreement": {"margin": 0.1, "all methods": {"on_each_member's_sign": {"agree": 2, "disagree": 0}, "on_each_pair's_order": {"agree": 1, "disagree": 0}}, "RPBE against r²SCAN": {"on_each_member's_sign": {"agree": 2, "disagree": 0}, "on_each_pair's_order": {"agree": 1, "disagree": 0}, "mean_difference": -0.02, "mean_absolute_difference_as_percent_of_the_mean_size": 10.3, "mean_absolute_difference_in_changes_between_members_as_percent_of_their_mean_size": 5.1}, "PBEsol against r²SCAN": {"on_each_member's_sign": {"agree": 2, "disagree": 0}, "on_each_pair's_order": {"agree": 1, "disagree": 0}, "mean_difference": 0.015, "mean_absolute_difference_as_percent_of_the_mean_size": 7.7, "mean_absolute_difference_in_changes_between_members_as_percent_of_their_mean_size": 7.7}}}]}